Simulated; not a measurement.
{"formula": "La2MnAu3Ge4", "space_group": "P-4m2", "property": "magnetic ground state among collinear orders", "method": {"name": "r²SCAN", "program": "dft", "known_error": "On metals of V to Ni other than oxides and halides in our tests, it told rightly whether a magnet has a net moment or is an antiferromagnet in 82 of 96, made strong magnets' net moments 14% too large on average, and gave moments to 13 of 22 that have no magnetic order. Its competing phases and elements may have used any of our builds. Put on one zero, their energies agreed within 0.13 meV per atom in nine of ten, but about one magnetic run in fifty ended in another state."}, "notes": ["The moments are spins alone, and a site's is that within a sphere whose radius is about 0.4 of its atom's shortest bond.", "A label such as Au1 counts that element's sites, in the structure's order.", "The values with spin–orbit coupling rest on a further run, with no atom moved and the spins started along c. All the others leave it out.", "The polarisation is averaged over about 0.1 eV.", "Moments that are too large can reverse the polarisation's sign, as they do in iron.", "In our tests r²SCAN made most magnetic metals' net moments too large, a few by over half. A weak moment can be several times too large, and even a large one may not be real."], "caution": "Some of these results are doubtful; see the notes after them.", "structure": {"cell": {"a": 4.41, "c": 10.719}, "sites": [["La", "2g", 0, 0.5, 0.2515], ["Mn", "1a", 0, 0, 0], ["Au", "1b", 0.5, 0.5, 0], ["Au", "2g", 0, 0.5, 0.6309], ["Ge", "1c", 0.5, 0.5, 0.5], ["Ge", "1d", 0, 0, 0.5], ["Ge", "2g", 0, 0.5, 0.8676]], "relaxed_in": "r²SCAN", "starting_structure": "a calculated one from the Alexandria database"}, "values": {"magnetic_order": "ferromagnetic", "kind_of_order_is_decided_in_this_method": false, "net_moment_μB_per_formula_unit": 4.2, "magnetisation_T": 0.24, "site_moments_μB": {"La": 0.04, "Mn": 3.97, "Au1": 0.03, "Ge3": -0.06}, "spin_polarisation_at_fermi_level_percent": 11, "with_spin_orbit": {"sizes_of_spin_moments_μB": {"Mn": 3.97}, "net_spin_moment_μB_per_formula_unit": 4.23}, "without_it_on_the_same_k_points": {"sizes_of_spin_moments_μB": {"Mn": 3.97}, "net_spin_moment_μB_per_formula_unit": 4.25}, "list_of_orders": [{"order": "parallel spins", "energy_meV_per_magnetic_atom": 0}, {"order": "spins opposed in none of the Mn–Mn pairs at 4.41 Å and all at 10.72 Å", "energy_meV_per_magnetic_atom": 4.4}, {"order": "spins opposed in 1/4 of the Mn–Mn pairs at 4.41 Å and none at 10.72 Å", "energy_meV_per_magnetic_atom": 41}, {"order": "spins opposed in half of the Mn–Mn pairs at 4.41 Å and all at 10.72 Å", "energy_meV_per_magnetic_atom": 62}, {"order": "spins opposed in all of the Mn–Mn pairs at 4.41 Å and all at 10.72 Å", "energy_meV_per_magnetic_atom": 91}]}, "ground_state": {"method": "r²SCAN", "program": "dft", "energy_above_hull_meV_per_atom": 10}, "notes_on_the_results": {"notes": ["By their coarse meshes of k-points, the list's energies can be several meV off.", "The magnetic order is undecided, since the lowest states are too close to rank with confidence. One of them has opposed spins and no net moment, and the values are for another.", "This is the lowest state found from seven collinear starts. The list's distances and energies, per Mn, are from rougher runs with fewer k-points, on the structure relaxed from parallel spins. With the full k-points, and relaxed only where that promised a gain, the best other state lies 3.3 meV per Mn higher. The list leaves out further states, from +70 up."]}}